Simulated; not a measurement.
{"formula": "La4IrIn", "space_group": "C2/c", "property": "electric field gradients and quadrupole couplings", "method": {"name": "r²SCAN", "program": "dft", "known_error": "These runs use the DFT code's usual PAW data, as the ground state did."}, "notes": ["The gradients are for atoms at rest. Vzz is the tensor's principal value of largest size. A coupling is the size of eQVzz/h, for the isotope's tabulated quadrupole moment Q (Stone, IAEA, INDC(NDS)-0833, 2021). A site's number counts its element's sites in the structure's order.", "Spin–orbit coupling is left out, which can move the gradients at and beside Ir and In. In our tests it moved some heavy elements' by next to nothing, and Bi's in Bi₂Se₃ by over half.", "The gradients are those of the magnetic state, whose order, uneven filling of the orbitals or slight distortion can give a site a gradient or an asymmetry that the structure's symmetry forbids. Where it makes a site's atoms differ, the largest is given. An NQR line leaves out the hyperfine field of that order, which would split it."], "caution": "Some of these results are doubtful; see the notes after them.", "structure": {"cell": {"a": 9.071, "b": 14.647, "c": 6.255, "beta": 114.22}, "sites": [["La", "8f", 0.1141, 0.1823, 0.0738], ["La", "8f", 0.2268, 0.4316, 0.347], ["Ir", "4e", 0, 0.0019, 0.25], ["In", "4e", 0, 0.6219, 0.25]], "relaxed_in": "r²SCAN", "starting_structure": "a guess, made by putting other elements into a known structure and scaling its cell"}, "values": {"sites": {"La1": {"Vzz_1e21_V_per_m2": -12.2, "asymmetry": 0.88, "isotope": "139La", "quadrupole_coupling_size_MHz": 60.9, "highest_NQR_line_MHz": 12.0}, "La2": {"Vzz_1e21_V_per_m2": -3.91, "asymmetry": 0.94, "isotope": "139La", "quadrupole_coupling_size_MHz": 19.5, "highest_NQR_line_MHz": 3.77}, "Ir": {"Vzz_1e21_V_per_m2": 40.5, "asymmetry": 0.24, "Vzz_axis": "at 35° to its shortest bond (to La)", "isotope": "191Ir", "quadrupole_coupling_size_MHz": 798, "highest_NQR_line_MHz": 403}, "In": {"Vzz_1e21_V_per_m2": 7.1, "asymmetry": 0.98, "isotope": "115In", "quadrupole_coupling_size_MHz": 133, "highest_NQR_line_MHz": 20.3}}}, "ground_state": {"method": "r²SCAN", "program": "dft", "energy_above_hull_meV_per_atom": 64, "magnetic_order": "ferromagnetic", "kind_of_order_is_decided_in_this_method": false}, "notes_on_the_results": {"notes": ["By Löwdin's projections in the DFT code, Ir's d orbitals hold 7.98 electrons, and dxy + dx²−y² − (dxz + dyz)/2 − dz² is −0.05, with z along the axis of Vzz. These counts move charge from anions to cations, so they compare only between sites with like neighbours, and to about 0.03 electron. A positive imbalance makes Vzz more positive, but uneven p orbitals, which aren't counted, often outweigh it.", "The gradient at Ir is less sure than the known error says.", "At La1, La2 and In, a coarser mesh of k-points may change the gradient by up to a quarter, or by 0.04 × 10²¹ V/m² where it is small.", "Where the asymmetry is near 1, Vzz's sign and axis say little.", "The remaining notes are on the crystal's structure and ground state.", "Another structure of this formula, one built by analogy with a form of Gd₄IrIn, in space group F-43m, lies 60 meV per atom below the crystal.", "DFT often gives a metal weak moments that the real one lacks, so this one's may not be real."]}, "run_times": {"this_property": ["r²SCAN single point with electric field gradients (12 atoms, 528 k-points, spin-polarised): 6.5 min on 16 vCPUs (Intel Xeon).", "r²SCAN single point with electric field gradients on a coarser k-mesh as a check (12 atoms, 288 k-points, spin-polarised): 6.2 min on 16 vCPUs (Intel Xeon).", "r²SCAN single point (12 atoms, 288 k-points, spin-polarised): 3.9 min on 16 vCPUs (Intel Xeon).", "Together these used 4.4 vCPU-hours."]}}